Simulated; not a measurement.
{"material": "YGa on SiGe(001)", "family": "metallic compounds on silicon and germanium", "design": {"semiconductor": "SiGe", "face": "(001)", "contact": "YGa"}, "name": "YGa on SiGe(001)", "semiconductor": "SiGe", "semiconductor_face": "(001)", "contact": "YGa", "contact_structure": "relaxed from COD 2310244", "contact_space_group": "Cmcm", "spin": "none, so any magnetic order is left out", "terminating_element": null, "segregated_element": null, "method": "Periodic cells of alternating semiconductor and contact, each with two interfaces and its own orientation of the contact, which takes the strain. The learned potential PET-MAD chose each cell's endings and arrangement. Our DFT code then relaxed all but the semiconductor's middle in r²SCAN (PAW, 480 eV). A barrier joins r²SCAN's Fermi level to the bulk's HSE06 band edges through the electrostatic potential in that middle, with spin–orbit coupling in the valence edge. It and the interface energy are means of the cell's two interfaces. The interface energy is against the bulk semiconductor and the strained contact, whose strain energy is the learned potential's, at the chemical potentials given, which are in the middle of any range that is left free, and against the pure element for any added atoms. That with no reservoir has each cell at the potentials that favour it least, of those that the two crystals allow. A relaxation has settled once its forces are under 0.12 eV/Å and the next step promises under 0.03 eV, or once they are under 0.35 eV/Å and two steps have gained under 0.03 eV.", "check_against_measurements": {"summary": "This method failed its comparison with measurements on such contacts. Against published barriers of 12 compound contacts on Si and Ge, half of them sputtered nitrides and most with one reading, it was 0.30 eV off (root mean square). The difference between two contacts was 0.36 eV off, which is worse than the 0.26 eV of predicting none, and had the right sign in only 7 of 18 pairs that differ by 0.2 eV or more. Three of the nitrides, including the worst miss, had an amorphous layer at the interface, which the calculation lacks, but it fails without them too. SiGe and interface energies are unchecked. So these values are this method's, and aren't known to be a real contact's.", "properties": {}}, "notes": ["every interface is clean and at 0 K; the search lets the outer 3 to 4 Å of each crystal mix, which for a reactive metal can take up most or all of the contact, as that may be only 11 Å thick", "the search is short and can miss the lowest arrangement, and the barriers have no image lowering or band bending", "the k-mesh is shifted to leave out the zone's centre, so states at a band's very edge aren't sampled; a negative barrier means that the Fermi level lies in the band, and its size is rough", "VASP supplied the band edges' small steps from the k-mesh to the true extrema, and the spin–orbit shift", "SiGe is an ordered crystal, which stands for the alloy with equal parts"], "caution": "Some of these results are doubtful; see the notes after them.", "electron_barrier_eV": 0.49, "hole_barrier_eV": 0.55, "hse06_band_gap_eV": 1.03, "interface_energy_J_per_m2": 0.03, "interface_energy_with_no_reservoir_J_per_m2": 0.65, "values_are": "means over the cells", "cells_without_a_result": 0, "barrier_standard_error_eV": 0.08, "barrier_standard_error_is": "from the 0.14 eV by which such a contact's cells usually scatter", "chemical_potentials_against_the_elements_eV": {"Si": 0.01, "Ge": 0.01, "Y": -0.78, "Ga": -0.78}, "cells": [{"contact_face": "(110)", "contact_strains_percent": [0.8, -3.6], "area_angstrom2": 92.2, "formula": "Ga24Ge55Si54Y32", "electron_barrier_eV": 0.6, "hole_barrier_eV": 0.44, "interface_energy_J_per_m2": 0.01, "rough_electron_barriers_at_the_semiconductors_upper_and_lower_faces_from_the_field_in_its_middle_eV": [0.7, 0.49], "k_mesh": [4, 2, 1], "largest_force_eV_per_angstrom": 0.064, "relaxation_settled": true, "thickest_mixed_layer_angstrom": 0.0, "contact_atoms": 56, "contact_atoms_over_3.6_angstrom_from_the_semiconductors": 40, "structure_from_the_learned_potential": {"lattice_angstrom": [[7.841, 0.0, 0.0], [0.0, 11.762, 0.0], [3.911, 1.937, 40.024]], "species": ["Ga", "Ga", "Ga", "Ga", "Ga", "Ga", "Ga", "Ga", "Y", "Y", "Y", "Y", "Y", "Y", "Y", "Y", "Ge", "Ge", "Ge", "Ge", "Ge", "Ge", "Si", "Si", "Si", "Si", "Si", "Si", "Ge", "Ge", "Ge", "Ge", "Ge", "Ge", "Si", "Si", "Si", "Si", "Si", "Si", "Ge", "Ge", "Ge", "Ge", "Ge", "Ge", "Si", "Si", "Si", "Si", "Si", "Si", "Ge", "Ge", "Ge", "Ge", "Ge", "Ge", "Si", "Si", "Si", "Si", "Si", "Si", "Ge", "Ge", "Ge", "Ge", "Ge", "Ge", "Si", "Si", "Si", "Si", "Si", "Si", "Ge", "Ge", "Ge", "Ge", "Ge", "Ge", "Si", "Si", "Si", "Si", "Si", "Si", "Ge", "Ge", "Ge", "Ge", "Ge", "Ge", "Si", "Si", "Si", "Si", "Si", "Si", "Ge", "Ge", "Ge", "Ge", "Ge", "Ge", "Si", "Si", "Si", "Si", "Si", "Si", "Ge", "Ge", "Ge", "Ge", "Ge", "Ge", "Si", "Si", "Si", "Si", "Si", "Si", "Ge", "Y", "Y", "Y", "Y", "Y", "Y", "Y", "Y", "Ga", "Ga", "Ga", "Ga", "Ga", "Ga", "Ga", "Ga", "Y", "Y", "Y", "Y", "Y", "Y", "Y", "Y", "Ga", "Ga", "Ga", "Ga", "Ga", "Ga", "Ga", "Ga", "Y", "Y", "Y", "Y", "Y", "Y", "Y", "Y"], "cartesian_positions_angstrom": [[5.882, 8.193, -14.839], [1.961, 8.192, -14.839], [1.962, 2.436, -14.632], [5.882, 2.435, -14.632], [3.922, 0.873, -14.168], [7.843, 0.873, -14.168], [3.921, 6.753, -14.076], [7.841, 6.753, -14.076], [7.841, 9.806, -13.454], [3.92, 9.806, -13.454], [3.921, 3.907, -12.981], [7.841, 3.907, -12.981], [5.88, 0.647, -11.789], [1.959, 0.646, -11.788], [1.96, 7.344, -11.696], [5.881, 7.344, -11.695], [7.842, 9.838, -10.64], [3.922, 9.838, -10.64], [3.924, 5.327, -10.373], [7.845, 5.327, -10.373], [7.843, 2.538, -10.37], [3.922, 2.538, -10.369], [1.962, 9.813, -9.184], [5.882, 9.813, -9.184], [5.883, 2.062, -8.993], [1.963, 2.062, -8.992], [5.884, 5.782, -8.985], [1.963, 5.782, -8.985], [1.962, 7.862, -7.706], [5.883, 7.862, -7.706], [1.961, 11.754, -7.701], [5.881, 11.754, -7.701], [5.882, 3.921, -7.504], [1.961, 3.921, -7.503], [3.92, 0.0, -6.279], [3.921, 3.921, -6.179], [3.922, 7.844, -6.282], [-0.0, 0.0, -6.279], [0.001, 3.921, -6.179], [0.001, 7.844, -6.282], [3.921, 1.96, -4.852], [3.921, 5.881, -4.852], [3.921, 9.802, -4.852], [0.0, 1.96, -4.852], [0.0, 5.881, -4.852], [0.0, 9.802, -4.852], [5.881, 9.802, -3.465], [5.881, 1.96, -3.465], [5.881, 5.881, -3.465], [1.96, 9.802, -3.465], [1.96, 1.96, -3.465], [1.96, 5.881, -3.465], [5.881, 0.0, -2.079], [5.881, 3.921, -2.079], [5.881, 7.841, -2.079], [1.96, 0.0, -2.079], [1.96, 3.921, -2.079], [1.96, 7.841, -2.079], [0.0, 7.841, -0.693], [0.0, 0.0, -0.693], [0.0, 3.921, -0.693], [3.921, 7.841, -0.693], [3.921, 0.0, -0.693], [3.921, 3.921, -0.693], [0.0, 9.802, 0.693], [0.0, 1.96, 0.693], [0.0, 5.881, 0.693], [3.921, 9.802, 0.693], [3.921, 1.96, 0.693], [3.921, 5.881, 0.693], [1.96, 5.881, 2.079], [1.96, 9.802, 2.079], [1.96, 1.96, 2.079], [5.881, 5.881, 2.079], [5.881, 9.802, 2.079], [5.881, 1.96, 2.079], [1.96, 7.841, 3.465], [1.96, 0.0, 3.465], [1.96, 3.921, 3.465], [5.881, 7.841, 3.465], [5.881, 0.0, 3.465], [5.881, 3.921, 3.465], [3.921, 3.921, 4.852], [3.921, 7.841, 4.852], [3.921, 0.0, 4.852], [7.841, 3.921, 4.852], [7.841, 7.841, 4.852], [7.841, 0.0, 4.852], [3.904, 5.887, 6.225], [3.918, 9.802, 6.274], [3.904, 1.95, 6.232], [7.857, 5.886, 6.224], [7.843, 9.802, 6.274], [7.857, 1.951, 6.232], [5.88, 5.878, 7.563], [5.88, 1.954, 7.574], [1.958, 5.92, 7.641], [1.959, 1.901, 7.654], [5.88, 9.806, 7.682], [1.96, 9.8, 7.701], [5.879, 3.92, 8.924], [1.957, 3.914, 8.947], [5.882, 7.766, 9.001], [5.884, 0.07, 9.025], [1.957, 7.846, 9.127], [1.96, 11.738, 9.151], [3.926, 3.915, 10.303], [7.83, 3.914, 10.304], [3.976, 7.796, 10.475], [7.782, 7.803, 10.483], [3.975, 0.018, 10.512], [7.789, 0.013, 10.518], [4.616, 9.768, 11.711], [7.153, 9.77, 11.744], [3.927, 5.761, 11.812], [7.826, 5.762, 11.812], [3.93, 2.08, 11.819], [7.83, 2.077, 11.821], [1.958, 2.728, 13.19], [1.955, 5.158, 13.199], [5.879, 2.713, 13.208], [5.877, 5.136, 13.214], [1.934, 10.962, 13.418], [7.801, 9.825, 14.019], [3.952, 9.791, 14.029], [3.854, 0.963, 14.758], [7.826, 6.854, 14.766], [0.048, 0.969, 14.772], [3.92, 6.838, 14.771], [1.947, 3.959, 15.937], [5.867, 3.952, 15.948], [1.936, 9.843, 16.098], [5.879, 9.881, 16.125], [5.868, 1.093, 17.074], [1.951, 6.994, 17.082], [5.873, 7.005, 17.089], [1.957, 1.116, 17.129], [3.913, 5.436, 17.635], [7.829, 5.436, 17.635], [7.84, 11.366, 17.776], [3.903, 11.356, 17.778], [3.925, 2.575, 18.855], [3.91, 8.405, 18.917], [7.822, 2.574, 18.853], [7.837, 8.404, 18.92], [1.95, 11.511, 20.03], [1.952, 5.609, 19.994], [5.872, 11.504, 20.03], [5.872, 5.612, 19.995], [1.953, 8.591, 21.192], [1.953, 2.772, 21.165], [5.873, 8.591, 21.19], [5.874, 2.77, 21.167], [3.913, 7.048, 21.826], [3.912, 1.212, 21.765], [7.834, 7.048, 21.826], [7.834, 1.212, 21.766], [3.912, 4.211, 23.006], [3.913, 10.06, 22.938], [7.834, 4.21, 23.006], [7.833, 10.06, 22.938], [1.953, 1.426, 24.011], [1.951, 7.229, 24.155], [5.873, 1.427, 24.01], [5.872, 7.229, 24.155]]}, "structure_relaxed_in_r2scan": {"lattice_angstrom": [[7.841, 0.0, 0.0], [0.0, 11.762, 0.0], [3.91, 1.944, 40.034]], "species": ["Ga", "Ga", "Ga", "Ga", "Ga", "Ga", "Ga", "Ga", "Y", "Y", "Y", "Y", "Y", "Y", "Y", "Y", "Ge", "Ge", "Ge", "Ge", "Ge", "Ge", "Si", "Si", "Si", "Si", "Si", "Si", "Ge", "Ge", "Ge", "Ge", "Ge", "Ge", "Si", "Si", "Si", "Si", "Si", "Si", "Ge", "Ge", "Ge", "Ge", "Ge", "Ge", "Si", "Si", "Si", "Si", "Si", "Si", "Ge", "Ge", "Ge", "Ge", "Ge", "Ge", "Si", "Si", "Si", "Si", "Si", "Si", "Ge", "Ge", "Ge", "Ge", "Ge", "Ge", "Si", "Si", "Si", "Si", "Si", "Si", "Ge", "Ge", "Ge", "Ge", "Ge", "Ge", "Si", "Si", "Si", "Si", "Si", "Si", "Ge", "Ge", "Ge", "Ge", "Ge", "Ge", "Si", "Si", "Si", "Si", "Si", "Si", "Ge", "Ge", "Ge", "Ge", "Ge", "Ge", "Si", "Si", "Si", "Si", "Si", "Si", "Ge", "Ge", "Ge", "Ge", "Ge", "Ge", "Si", "Si", "Si", "Si", "Si", "Si", "Ge", "Y", "Y", "Y", "Y", "Y", "Y", "Y", "Y", "Ga", "Ga", "Ga", "Ga", "Ga", "Ga", "Ga", "Ga", "Y", "Y", "Y", "Y", "Y", "Y", "Y", "Y", "Ga", "Ga", "Ga", "Ga", "Ga", "Ga", "Ga", "Ga", "Y", "Y", "Y", "Y", "Y", "Y", "Y", "Y"], "cartesian_positions_angstrom": [[5.881, 8.205, -14.836], [1.96, 8.202, -14.834], [1.96, 2.434, -14.659], [5.881, 2.434, -14.658], [3.92, 0.889, -14.139], [7.842, 0.889, -14.139], [3.922, 6.753, -14.097], [7.841, 6.753, -14.097], [7.841, 9.808, -13.469], [3.92, 9.808, -13.469], [3.921, 3.922, -13.04], [7.841, 3.921, -13.04], [5.881, 0.661, -11.806], [1.961, 0.663, -11.802], [1.96, 7.285, -11.763], [5.88, 7.289, -11.764], [7.841, 9.822, -10.627], [3.921, 9.821, -10.628], [3.921, 5.267, -10.37], [7.842, 5.267, -10.37], [7.84, 2.616, -10.372], [3.921, 2.616, -10.372], [1.96, 9.799, -9.167], [5.881, 9.799, -9.166], [5.881, 2.084, -8.995], [1.96, 2.084, -8.996], [5.881, 5.772, -8.983], [1.961, 5.771, -8.982], [1.96, 7.852, -7.698], [5.881, 7.853, -7.698], [1.961, 11.757, -7.711], [5.881, 11.757, -7.71], [5.881, 3.924, -7.492], [1.96, 3.924, -7.491], [3.921, 0.007, -6.286], [3.921, 3.92, -6.167], [3.921, 7.836, -6.28], [0.0, 0.007, -6.286], [-0.0, 3.92, -6.167], [-0.0, 7.836, -6.28], [3.921, 1.96, -4.852], [3.921, 5.881, -4.852], [3.921, 9.802, -4.852], [0.0, 1.96, -4.852], [0.0, 5.881, -4.852], [0.0, 9.802, -4.852], [5.881, 9.802, -3.465], [5.881, 1.96, -3.465], [5.881, 5.881, -3.465], [1.96, 9.802, -3.465], [1.96, 1.96, -3.465], [1.96, 5.881, -3.465], [5.881, 0.0, -2.079], [5.881, 3.921, -2.079], [5.881, 7.841, -2.079], [1.96, 0.0, -2.079], [1.96, 3.921, -2.079], [1.96, 7.841, -2.079], [0.0, 7.841, -0.693], [0.0, 0.0, -0.693], [0.0, 3.921, -0.693], [3.921, 7.841, -0.693], [3.921, 0.0, -0.693], [3.921, 3.921, -0.693], [0.0, 9.802, 0.693], [0.0, 1.96, 0.693], [0.0, 5.881, 0.693], [3.921, 9.802, 0.693], [3.921, 1.96, 0.693], [3.921, 5.881, 0.693], [1.96, 5.881, 2.079], [1.96, 9.802, 2.079], [1.96, 1.96, 2.079], [5.881, 5.881, 2.079], [5.881, 9.802, 2.079], [5.881, 1.96, 2.079], [1.96, 7.841, 3.465], [1.96, 0.0, 3.465], [1.96, 3.921, 3.465], [5.881, 7.841, 3.465], [5.881, 0.0, 3.465], [5.881, 3.921, 3.465], [3.921, 3.921, 4.852], [3.921, 7.841, 4.852], [3.921, 0.0, 4.852], [7.841, 3.921, 4.852], [7.841, 7.841, 4.852], [7.841, 0.0, 4.852], [3.904, 5.888, 6.228], [3.919, 9.802, 6.267], [3.903, 1.955, 6.233], [7.856, 5.887, 6.227], [7.839, 9.803, 6.267], [7.855, 1.956, 6.232], [5.88, 5.872, 7.57], [5.879, 1.973, 7.577], [1.958, 5.916, 7.643], [1.957, 1.925, 7.655], [5.879, 9.81, 7.674], [1.958, 9.808, 7.684], [5.877, 3.928, 8.953], [1.956, 3.927, 8.971], [5.88, 7.775, 8.993], [5.878, 0.075, 9.003], [1.956, 7.855, 9.102], [1.955, 11.749, 9.126], [3.922, 3.931, 10.33], [7.831, 3.928, 10.33], [3.966, 7.816, 10.449], [7.79, 7.822, 10.457], [3.968, 0.033, 10.474], [7.784, 0.028, 10.48], [4.603, 9.796, 11.678], [7.159, 9.797, 11.705], [3.921, 5.802, 11.825], [7.827, 5.8, 11.824], [3.92, 2.066, 11.821], [7.826, 2.062, 11.821], [1.95, 2.706, 13.196], [1.951, 5.108, 13.195], [5.874, 2.724, 13.203], [5.875, 5.109, 13.203], [1.932, 10.852, 13.367], [7.751, 9.79, 14.018], [4.004, 9.742, 14.033], [3.875, 0.949, 14.746], [7.836, 6.81, 14.758], [0.022, 0.959, 14.758], [3.908, 6.781, 14.767], [1.949, 3.955, 15.936], [5.873, 3.93, 15.946], [1.941, 9.849, 16.103], [5.883, 9.869, 16.183], [5.867, 1.085, 17.092], [1.949, 6.979, 17.098], [5.873, 6.985, 17.102], [1.954, 1.079, 17.098], [3.918, 5.437, 17.649], [7.825, 5.437, 17.648], [7.848, 11.362, 17.789], [3.894, 11.356, 17.788], [3.921, 2.57, 18.851], [3.908, 8.401, 18.911], [7.821, 2.568, 18.847], [7.834, 8.4, 18.912], [1.95, 11.512, 20.056], [1.951, 5.608, 19.997], [5.871, 11.52, 20.017], [5.87, 5.617, 20.005], [1.95, 8.592, 21.211], [1.95, 2.767, 21.167], [5.871, 8.592, 21.206], [5.871, 2.772, 21.18], [3.909, 7.047, 21.806], [3.912, 1.238, 21.768], [7.832, 7.046, 21.806], [7.828, 1.237, 21.767], [3.908, 4.196, 23.014], [3.911, 10.058, 22.942], [7.833, 4.195, 23.014], [7.83, 10.057, 22.942], [1.95, 1.438, 24.024], [1.95, 7.235, 24.136], [5.87, 1.442, 24.025], [5.871, 7.235, 24.136]]}}, {"contact_face": "(110)", "contact_strains_percent": [2.3, -5.0], "area_angstrom2": 92.2, "formula": "Ga24Ge55Si52Y33", "electron_barrier_eV": 0.48, "hole_barrier_eV": 0.55, "interface_energy_J_per_m2": 0.07, "rough_electron_barriers_at_the_semiconductors_upper_and_lower_faces_from_the_field_in_its_middle_eV": [0.63, 0.34], "k_mesh": [6, 2, 1], "largest_force_eV_per_angstrom": 0.09, "relaxation_settled": true, "thickest_mixed_layer_angstrom": 3.9, "contact_atoms": 57, "contact_atoms_over_3.6_angstrom_from_the_semiconductors": 35, "structure_from_the_learned_potential": {"lattice_angstrom": [[3.921, 3.921, 0.0], [-11.762, 11.762, 0.0], [4.402, -1.643, 39.232]], "species": ["Ga", "Ga", "Ga", "Ga", "Ga", "Ga", "Ga", "Ga", "Si", "Y", "Y", "Y", "Si", "Y", "Y", "Y", "Ge", "Y", "Ge", "Si", "Ge", "Ge", "Ge", "Ge", "Y", "Y", "Si", "Si", "Si", "Si", "Si", "Si", "Ge", "Ge", "Ge", "Ge", "Ge", "Ge", "Si", "Si", "Si", "Si", "Si", "Si", "Ge", "Ge", "Ge", "Ge", "Ge", "Ge", "Si", "Si", "Si", "Si", "Si", "Si", "Ge", "Ge", "Ge", "Ge", "Ge", "Ge", "Si", "Si", "Si", "Si", "Si", "Si", "Ge", "Ge", "Ge", "Ge", "Ge", "Ge", "Si", "Si", "Si", "Si", "Si", "Si", "Ge", "Ge", "Ge", "Ge", "Ge", "Ge", "Si", "Si", "Si", "Si", "Si", "Si", "Ge", "Ge", "Ge", "Ge", "Ge", "Ge", "Si", "Si", "Si", "Si", "Si", "Si", "Ge", "Ge", "Ge", "Ge", "Ge", "Ge", "Si", "Si", "Si", "Si", "Si", "Si", "Ge", "Ge", "Ge", "Ge", "Ge", "Ge", "Si", "Ge", "Y", "Y", "Y", "Y", "Y", "Y", "Y", "Y", "Ga", "Ga", "Ga", "Ga", "Ga", "Ga", "Ga", "Ga", "Y", "Y", "Y", "Y", "Y", "Y", "Y", "Y", "Ga", "Ga", "Ga", "Ga", "Ga", "Ga", "Ga", "Ga", "Y", "Y", "Y", "Y", "Y", "Y", "Y", "Y"], "cartesian_positions_angstrom": [[-8.509, 13.784, -15.353], [-5.537, 10.968, -15.302], [-2.725, 7.901, -15.224], [0.24, 4.96, -15.303], [0.609, 2.318, -14.869], [-2.438, 5.315, -14.799], [-5.142, 8.439, -14.669], [-7.973, 11.396, -14.588], [-7.832, 15.614, -13.887], [-3.116, 10.43, -13.584], [-0.432, 7.22, -13.528], [-5.994, 13.415, -13.338], [0.37, 3.977, -12.978], [-9.531, 13.289, -12.462], [-1.47, 1.813, -12.421], [-6.364, 10.016, -12.4], [-1.975, 4.638, -12.35], [-3.64, 7.077, -12.096], [-1.621, 9.033, -11.599], [-4.358, 11.94, -11.522], [-4.093, 9.73, -10.533], [-7.65, 14.154, -10.405], [-8.201, 10.165, -10.335], [0.267, 1.027, -10.294], [0.074, 4.073, -10.105], [0.144, 7.736, -9.922], [-2.019, 5.932, -9.182], [-1.76, 1.879, -9.208], [-2.075, 9.77, -9.216], [-6.086, 9.843, -9.139], [-9.618, 13.65, -9.039], [-5.964, 13.765, -8.794], [-5.91, 7.838, -7.776], [-2.017, 7.839, -7.665], [-1.896, 3.961, -7.63], [1.988, 3.911, -7.646], [-5.89, 11.708, -7.612], [-9.74, 11.804, -7.487], [-7.817, 7.822, -6.276], [-7.793, 11.759, -6.176], [-0.012, 7.837, -6.285], [-3.976, 7.849, -6.286], [0.002, 0.016, -6.227], [0.034, 3.925, -6.237], [-7.841, 9.802, -4.852], [-7.841, 13.722, -4.852], [-3.921, 5.881, -4.852], [-3.921, 9.802, -4.852], [0.0, 1.96, -4.852], [0.0, 5.881, -4.852], [-5.881, 5.881, -3.465], [-5.881, 9.802, -3.465], [1.96, 5.881, -3.465], [-1.96, 5.881, -3.465], [-9.802, 9.802, -3.465], [1.96, 1.96, -3.465], [-5.881, 7.841, -2.079], [-5.881, 11.762, -2.079], [-1.96, 3.921, -2.079], [-1.96, 7.841, -2.079], [-9.802, 11.762, -2.079], [1.96, 3.921, -2.079], [0.0, 7.841, -0.693], [-3.921, 7.841, -0.693], [0.0, 0.0, -0.693], [0.0, 3.921, -0.693], [-3.921, 11.762, -0.693], [-7.841, 11.762, -0.693], [-3.921, 5.881, 0.693], [-3.921, 9.802, 0.693], [0.0, 1.96, 0.693], [0.0, 5.881, 0.693], [-7.841, 9.802, 0.693], [-7.841, 13.722, 0.693], [1.96, 5.881, 2.079], [-1.96, 5.881, 2.079], [-9.802, 9.802, 2.079], [1.96, 1.96, 2.079], [-5.881, 5.881, 2.079], [-5.881, 9.802, 2.079], [-1.96, 3.921, 3.465], [-1.96, 7.841, 3.465], [-9.802, 11.762, 3.465], [1.96, 3.921, 3.465], [-5.881, 7.841, 3.465], [-5.881, 11.762, 3.465], [0.0, 0.0, 4.852], [0.0, 3.921, 4.852], [-3.921, 11.762, 4.852], [-7.841, 11.762, 4.852], [0.0, 7.841, 4.852], [-3.921, 7.841, 4.852], [-0.053, 1.943, 6.257], [-0.003, 5.892, 6.256], [-7.858, 9.805, 6.228], [-7.834, 13.707, 6.24], [-3.895, 5.873, 6.244], [-3.883, 9.819, 6.231], [-5.873, 9.861, 7.559], [-9.824, 13.632, 7.584], [-5.838, 5.9, 7.641], [-5.877, 13.694, 7.655], [-1.948, 5.898, 7.669], [1.908, 5.875, 7.713], [-5.774, 7.942, 8.918], [1.873, 3.786, 8.96], [-9.803, 11.71, 9.054], [-5.86, 11.735, 9.049], [-1.973, 7.867, 9.065], [-1.976, 3.971, 9.114], [-7.698, 7.809, 10.293], [-7.937, 15.537, 10.321], [-3.967, 4.232, 10.448], [-7.825, 11.69, 10.481], [-3.91, 8.143, 10.489], [-0.018, 3.638, 10.511], [-7.476, 9.612, 11.734], [-4.455, 6.18, 11.746], [-8.125, 13.721, 11.791], [-0.613, 1.589, 11.859], [-3.166, 10.109, 11.96], [0.843, 5.139, 12.112], [0.024, 7.355, 12.586], [-5.827, 13.56, 12.802], [-4.997, 8.494, 13.46], [-1.958, 5.491, 13.487], [1.234, 2.697, 13.694], [-7.772, 11.592, 13.704], [-1.419, 9.046, 14.508], [-4.306, 11.968, 14.615], [1.629, 6.106, 14.672], [-7.226, 15.001, 14.78], [-3.3, 7.127, 15.729], [-0.367, 4.204, 15.835], [-6.242, 10.062, 15.826], [-9.158, 13.01, 15.949], [-5.807, 7.533, 16.293], [-2.889, 4.634, 16.36], [0.078, 1.709, 16.44], [-8.726, 10.485, 16.502], [-3.806, 9.524, 17.558], [-6.729, 12.478, 17.663], [2.058, 3.701, 17.651], [-0.892, 6.625, 17.576], [-7.126, 9.087, 18.68], [-10.124, 12.069, 18.747], [-1.33, 3.284, 18.7], [-4.229, 6.207, 18.628], [-5.165, 11.105, 19.882], [-8.136, 14.056, 19.946], [0.685, 5.255, 19.913], [-2.223, 8.188, 19.851], [-4.699, 8.617, 20.429], [-7.676, 11.509, 20.482], [1.094, 2.742, 20.476], [-1.822, 5.712, 20.454], [-6.612, 6.685, 21.641], [-9.616, 9.584, 21.668], [-0.834, 0.795, 21.758], [-3.755, 3.781, 21.689], [-5.976, 10.121, 22.741], [-9.132, 13.074, 22.695], [-0.343, 4.331, 22.735], [-3.159, 7.341, 22.772]]}, "structure_relaxed_in_r2scan": {"lattice_angstrom": [[3.921, 3.921, 0.0], [-11.762, 11.762, 0.0], [4.434, -1.613, 39.229]], "species": ["Ga", "Ga", "Ga", "Ga", "Ga", "Ga", "Ga", "Ga", "Si", "Y", "Y", "Y", "Si", "Y", "Y", "Y", "Ge", "Y", "Ge", "Si", "Ge", "Ge", "Ge", "Ge", "Y", "Y", "Si", "Si", "Si", "Si", "Si", "Si", "Ge", "Ge", "Ge", "Ge", "Ge", "Ge", "Si", "Si", "Si", "Si", "Si", "Si", "Ge", "Ge", "Ge", "Ge", "Ge", "Ge", "Si", "Si", "Si", "Si", "Si", "Si", "Ge", "Ge", "Ge", "Ge", "Ge", "Ge", "Si", "Si", "Si", "Si", "Si", "Si", "Ge", "Ge", "Ge", "Ge", "Ge", "Ge", "Si", "Si", "Si", "Si", "Si", "Si", "Ge", "Ge", "Ge", "Ge", "Ge", "Ge", "Si", "Si", "Si", "Si", "Si", "Si", "Ge", "Ge", "Ge", "Ge", "Ge", "Ge", "Si", "Si", "Si", "Si", "Si", "Si", "Ge", "Ge", "Ge", "Ge", "Ge", "Ge", "Si", "Si", "Si", "Si", "Si", "Si", "Ge", "Ge", "Ge", "Ge", "Ge", "Ge", "Si", "Ge", "Y", "Y", "Y", "Y", "Y", "Y", "Y", "Y", "Ga", "Ga", "Ga", "Ga", "Ga", "Ga", "Ga", "Ga", "Y", "Y", "Y", "Y", "Y", "Y", "Y", "Y", "Ga", "Ga", "Ga", "Ga", "Ga", "Ga", "Ga", "Ga", "Y", "Y", "Y", "Y", "Y", "Y", "Y", "Y"], "cartesian_positions_angstrom": [[-8.539, 13.798, -15.323], [-5.548, 10.946, -15.301], [-2.719, 7.925, -15.255], [0.207, 4.944, -15.308], [0.648, 2.316, -14.832], [-2.464, 5.35, -14.784], [-5.142, 8.428, -14.671], [-8.004, 11.38, -14.593], [-7.84, 15.643, -13.9], [-3.125, 10.438, -13.576], [-0.419, 7.215, -13.528], [-6.027, 13.404, -13.371], [0.371, 3.975, -12.966], [-9.571, 13.249, -12.442], [-1.485, 1.792, -12.297], [-6.372, 10.013, -12.406], [-1.959, 4.614, -12.359], [-3.605, 7.096, -12.098], [-1.587, 9.063, -11.629], [-4.378, 11.961, -11.509], [-4.128, 9.763, -10.505], [-7.67, 14.177, -10.4], [-8.177, 10.178, -10.32], [0.275, 1.052, -10.213], [0.068, 4.097, -10.086], [0.17, 7.702, -10.008], [-2.046, 5.934, -9.165], [-1.752, 1.901, -9.159], [-2.091, 9.743, -9.223], [-6.098, 9.85, -9.098], [-9.606, 13.668, -8.991], [-5.965, 13.754, -8.813], [-5.904, 7.82, -7.782], [-2.006, 7.825, -7.662], [-1.914, 3.983, -7.617], [1.994, 3.932, -7.616], [-5.889, 11.716, -7.602], [-9.734, 11.787, -7.486], [-7.81, 7.822, -6.274], [-7.786, 11.756, -6.169], [-0.019, 7.832, -6.27], [-3.97, 7.85, -6.284], [0.021, 0.014, -6.211], [0.024, 3.925, -6.229], [-7.841, 9.802, -4.852], [-7.841, 13.722, -4.852], [-3.921, 5.881, -4.852], [-3.921, 9.802, -4.852], [0.0, 1.96, -4.852], [0.0, 5.881, -4.852], [-5.881, 5.881, -3.465], [-5.881, 9.802, -3.465], [1.96, 5.881, -3.465], [-1.96, 5.881, -3.465], [-9.802, 9.802, -3.465], [1.96, 1.96, -3.465], [-5.881, 7.841, -2.079], [-5.881, 11.762, -2.079], [-1.96, 3.921, -2.079], [-1.96, 7.841, -2.079], [-9.802, 11.762, -2.079], [1.96, 3.921, -2.079], [0.0, 7.841, -0.693], [-3.921, 7.841, -0.693], [0.0, 0.0, -0.693], [0.0, 3.921, -0.693], [-3.921, 11.762, -0.693], [-7.841, 11.762, -0.693], [-3.921, 5.881, 0.693], [-3.921, 9.802, 0.693], [0.0, 1.96, 0.693], [0.0, 5.881, 0.693], [-7.841, 9.802, 0.693], [-7.841, 13.722, 0.693], [1.96, 5.881, 2.079], [-1.96, 5.881, 2.079], [-9.802, 9.802, 2.079], [1.96, 1.96, 2.079], [-5.881, 5.881, 2.079], [-5.881, 9.802, 2.079], [-1.96, 3.921, 3.465], [-1.96, 7.841, 3.465], [-9.802, 11.762, 3.465], [1.96, 3.921, 3.465], [-5.881, 7.841, 3.465], [-5.881, 11.762, 3.465], [0.0, 0.0, 4.852], [0.0, 3.921, 4.852], [-3.921, 11.762, 4.852], [-7.841, 11.762, 4.852], [0.0, 7.841, 4.852], [-3.921, 7.841, 4.852], [-0.041, 1.945, 6.254], [-0.004, 5.892, 6.25], [-7.867, 9.807, 6.224], [-7.831, 13.707, 6.239], [-3.91, 5.87, 6.237], [-3.903, 9.816, 6.226], [-5.89, 9.845, 7.554], [-9.812, 13.644, 7.584], [-5.86, 5.886, 7.621], [-5.879, 13.7, 7.656], [-1.96, 5.891, 7.646], [1.917, 5.87, 7.691], [-5.806, 7.914, 8.9], [1.888, 3.805, 8.954], [-9.807, 11.726, 9.057], [-5.871, 11.726, 9.041], [-2.011, 7.856, 9.052], [-1.978, 3.965, 9.089], [-7.724, 7.792, 10.285], [-7.931, 15.567, 10.333], [-3.988, 4.198, 10.414], [-7.829, 11.703, 10.464], [-3.959, 8.13, 10.469], [-0.007, 3.638, 10.471], [-7.495, 9.614, 11.709], [-4.511, 6.159, 11.735], [-8.099, 13.725, 11.789], [-0.678, 1.634, 11.842], [-3.126, 10.085, 11.936], [0.847, 5.095, 12.09], [0.044, 7.352, 12.556], [-5.824, 13.596, 12.828], [-4.984, 8.509, 13.463], [-1.97, 5.512, 13.489], [1.224, 2.657, 13.655], [-7.756, 11.582, 13.697], [-1.388, 9.024, 14.526], [-4.315, 12.007, 14.658], [1.646, 6.1, 14.632], [-7.23, 14.99, 14.815], [-3.309, 7.141, 15.72], [-0.362, 4.212, 15.783], [-6.217, 10.076, 15.809], [-9.156, 13.021, 15.931], [-5.805, 7.549, 16.315], [-2.875, 4.627, 16.378], [0.09, 1.719, 16.468], [-8.716, 10.511, 16.516], [-3.792, 9.531, 17.576], [-6.728, 12.495, 17.664], [2.06, 3.727, 17.624], [-0.881, 6.626, 17.562], [-7.135, 9.114, 18.662], [-10.114, 12.094, 18.741], [-1.311, 3.304, 18.704], [-4.209, 6.199, 18.612], [-5.152, 11.111, 19.873], [-8.128, 14.083, 19.935], [0.703, 5.274, 19.892], [-2.225, 8.205, 19.859], [-4.708, 8.621, 20.441], [-7.671, 11.549, 20.51], [1.116, 2.757, 20.5], [-1.799, 5.728, 20.469], [-6.61, 6.703, 21.657], [-9.621, 9.611, 21.656], [-0.81, 0.813, 21.768], [-3.726, 3.796, 21.692], [-6.002, 10.166, 22.714], [-9.093, 13.089, 22.724], [-0.307, 4.353, 22.729], [-3.129, 7.35, 22.766]]}}, {"contact_face": "(001)", "contact_strains_percent": [3.6, -5.4], "area_angstrom2": 46.1, "formula": "Ga14Ge26Si27Y19", "electron_barrier_eV": 0.38, "hole_barrier_eV": 0.66, "interface_energy_J_per_m2": 0.03, "k_mesh": [6, 4, 1], "largest_force_eV_per_angstrom": 0.073, "relaxation_settled": true, "thickest_mixed_layer_angstrom": 2.1, "contact_atoms": 33, "contact_atoms_over_3.6_angstrom_from_the_semiconductors": 19, "structure_from_the_learned_potential": {"lattice_angstrom": [[3.921, 3.921, 0.0], [-7.841, 3.921, 0.0], [0.216, -2.264, 41.725]], "species": ["Y", "Ga", "Y", "Ga", "Si", "Y", "Y", "Si", "Si", "Y", "Ge", "Ge", "Ge", "Si", "Si", "Si", "Ge", "Ge", "Ge", "Si", "Si", "Si", "Ge", "Ge", "Ge", "Si", "Si", "Si", "Ge", "Ge", "Ge", "Si", "Si", "Si", "Ge", "Ge", "Ge", "Si", "Si", "Si", "Ge", "Ge", "Ge", "Si", "Si", "Si", "Ge", "Ge", "Ge", "Si", "Si", "Si", "Ge", "Ge", "Ge", "Si", "Si", "Si", "Y", "Y", "Ge", "Ge", "Y", "Y", "Ga", "Ga", "Ga", "Ga", "Y", "Y", "Ga", "Ga", "Y", "Y", "Ga", "Ga", "Y", "Y", "Ga", "Ga", "Y", "Y", "Ga", "Ga", "Y", "Y"], "cartesian_positions_angstrom": [[-4.276, 2.432, -15.392], [-1.421, 3.565, -15.354], [-0.303, 0.486, -15.166], [-5.3, 5.527, -15.098], [-2.007, 2.2, -13.393], [-3.031, 5.027, -13.205], [0.635, 3.396, -13.081], [-4.212, 2.278, -12.533], [-0.691, 0.478, -12.214], [-5.912, 4.113, -11.234], [-3.942, 6.039, -10.547], [-0.074, 2.37, -10.406], [-0.009, 5.238, -10.372], [-2.022, 5.786, -9.081], [-1.988, 1.957, -9.049], [1.981, 2.054, -9.017], [-5.838, 3.903, -7.698], [-2.017, 3.889, -7.608], [1.993, 3.97, -7.594], [-3.941, 3.922, -6.228], [0.047, -0.001, -6.257], [-0.014, 3.924, -6.253], [-3.921, 5.881, -4.852], [0.0, 1.96, -4.852], [-3.921, 1.96, -4.852], [-1.96, 1.96, -3.465], [-1.96, 5.881, -3.465], [1.96, 1.96, -3.465], [-1.96, 3.921, -2.079], [-5.881, 3.921, -2.079], [1.96, 3.921, -2.079], [0.0, 0.0, -0.693], [0.0, 3.921, -0.693], [-3.921, 3.921, -0.693], [0.0, 1.96, 0.693], [-3.921, 1.96, 0.693], [-3.921, 5.881, 0.693], [-1.96, 5.881, 2.079], [1.96, 1.96, 2.079], [-1.96, 1.96, 2.079], [-5.881, 3.921, 3.465], [1.96, 3.921, 3.465], [-1.96, 3.921, 3.465], [0.0, 3.921, 4.852], [-3.921, 3.921, 4.852], [0.0, 0.0, 4.852], [-3.863, 1.964, 6.246], [-3.9, 5.873, 6.249], [-0.071, 1.964, 6.231], [-5.941, 5.841, 7.545], [-1.885, 5.895, 7.614], [-1.959, 1.989, 7.751], [1.864, 3.8, 8.982], [-5.922, 3.95, 8.988], [-1.933, 4.04, 9.158], [-3.972, 7.106, 10.328], [-3.903, 4.789, 10.512], [0.07, 3.907, 10.656], [-1.364, 1.546, 11.362], [-1.237, 6.388, 11.383], [-2.826, 3.179, 13.231], [1.08, 1.146, 13.234], [-4.096, 6.089, 13.64], [-0.038, 4.053, 13.964], [-5.219, 3.132, 14.259], [-1.207, 1.186, 14.326], [-1.864, 5.695, 16.283], [2.085, 3.711, 16.298], [-2.884, 2.905, 16.294], [-6.762, 4.828, 16.306], [-5.09, 3.266, 18.326], [-1.165, 1.306, 18.31], [-4.04, 6.101, 18.333], [-0.123, 4.141, 18.283], [-1.825, 5.718, 20.356], [2.091, 3.773, 20.354], [-2.869, 2.869, 20.355], [-6.796, 4.85, 20.356], [-5.095, 3.258, 22.398], [-1.159, 1.305, 22.423], [-4.043, 6.103, 22.384], [-0.125, 4.142, 22.42], [-1.844, 5.738, 24.465], [2.116, 3.706, 24.404], [-2.926, 2.909, 24.469], [-6.769, 4.803, 24.484]]}, "structure_relaxed_in_r2scan": {"lattice_angstrom": [[3.921, 3.921, 0.0], [-7.841, 3.921, 0.0], [0.231, -2.271, 41.713]], "species": ["Y", "Ga", "Y", "Ga", "Si", "Y", "Y", "Si", "Si", "Y", "Ge", "Ge", "Ge", "Si", "Si", "Si", "Ge", "Ge", "Ge", "Si", "Si", "Si", "Ge", "Ge", "Ge", "Si", "Si", "Si", "Ge", "Ge", "Ge", "Si", "Si", "Si", "Ge", "Ge", "Ge", "Si", "Si", "Si", "Ge", "Ge", "Ge", "Si", "Si", "Si", "Ge", "Ge", "Ge", "Si", "Si", "Si", "Ge", "Ge", "Ge", "Si", "Si", "Si", "Y", "Y", "Ge", "Ge", "Y", "Y", "Ga", "Ga", "Ga", "Ga", "Y", "Y", "Ga", "Ga", "Y", "Y", "Ga", "Ga", "Y", "Y", "Ga", "Ga", "Y", "Y", "Ga", "Ga", "Y", "Y"], "cartesian_positions_angstrom": [[-4.27, 2.438, -15.358], [-1.408, 3.566, -15.356], [-0.328, 0.512, -15.16], [-5.308, 5.53, -15.073], [-2.03, 2.199, -13.404], [-3.025, 5.026, -13.175], [0.596, 3.413, -13.068], [-4.244, 2.268, -12.523], [-0.73, 0.511, -12.226], [-5.934, 4.164, -11.292], [-3.893, 6.016, -10.521], [-0.074, 2.378, -10.398], [-0.022, 5.26, -10.349], [-2.011, 5.783, -9.03], [-1.989, 1.969, -9.042], [1.99, 2.052, -9.014], [-5.847, 3.909, -7.692], [-2.014, 3.881, -7.582], [1.99, 3.972, -7.598], [-3.949, 3.919, -6.221], [0.042, -0.001, -6.254], [-0.008, 3.92, -6.246], [-3.921, 5.881, -4.852], [0.0, 1.96, -4.852], [-3.921, 1.96, -4.852], [-1.96, 1.96, -3.465], [-1.96, 5.881, -3.465], [1.96, 1.96, -3.465], [-1.96, 3.921, -2.079], [-5.881, 3.921, -2.079], [1.96, 3.921, -2.079], [0.0, 0.0, -0.693], [0.0, 3.921, -0.693], [-3.921, 3.921, -0.693], [0.0, 1.96, 0.693], [-3.921, 1.96, 0.693], [-3.921, 5.881, 0.693], [-1.96, 5.881, 2.079], [1.96, 1.96, 2.079], [-1.96, 1.96, 2.079], [-5.881, 3.921, 3.465], [1.96, 3.921, 3.465], [-1.96, 3.921, 3.465], [0.0, 3.921, 4.852], [-3.921, 3.921, 4.852], [0.0, 0.0, 4.852], [-3.879, 1.965, 6.243], [-3.914, 5.874, 6.248], [-0.058, 1.965, 6.238], [-5.933, 5.857, 7.57], [-1.91, 5.891, 7.597], [-1.965, 1.993, 7.732], [1.873, 3.824, 8.994], [-5.915, 3.941, 8.974], [-1.899, 4.04, 9.138], [-3.954, 7.085, 10.331], [-3.876, 4.789, 10.459], [0.068, 3.926, 10.642], [-1.335, 1.536, 11.33], [-1.22, 6.408, 11.363], [-2.807, 3.167, 13.214], [1.09, 1.168, 13.282], [-4.095, 6.097, 13.591], [-0.046, 4.047, 13.928], [-5.201, 3.119, 14.232], [-1.22, 1.143, 14.278], [-1.851, 5.7, 16.254], [2.068, 3.726, 16.289], [-2.857, 2.892, 16.279], [-6.747, 4.829, 16.3], [-5.086, 3.252, 18.317], [-1.166, 1.297, 18.309], [-4.044, 6.1, 18.307], [-0.128, 4.131, 18.281], [-1.836, 5.718, 20.348], [2.076, 3.773, 20.342], [-2.863, 2.869, 20.339], [-6.788, 4.85, 20.333], [-5.078, 3.251, 22.401], [-1.147, 1.295, 22.402], [-4.051, 6.1, 22.384], [-0.138, 4.133, 22.414], [-1.865, 5.741, 24.459], [2.104, 3.728, 24.379], [-2.905, 2.908, 24.469], [-6.765, 4.813, 24.47]]}}], "notes_on_the_results": {"notes": ["in 2 of its 3 cells the two crystals have mixed, so the interface isn't abrupt: the barrier there is that of the mixed layer found, and not of the contact's own crystal and face, and the interface energy includes the heat of that reaction, as far as this thin cell and short search let it go", "the search could add or remove atoms at the chemical potentials given, as if from a reservoir, and the interface energy includes what that gained; had the two crystals been their only source, with pure elements left over, the same cells would give 0.65 J/m², or less if those elements reacted in turn"]}, "run_times": ["structure search with the learned potential PET-MAD, 4 runs (86 to 166 atoms): 369 to 624 s each on 16 vCPUs (AMD EPYC, Intel Xeon).", "r²SCAN relaxation in our DFT code, 3 runs (86 to 165 atoms): 105 to 253 s each on 16 vCPUs (AMD EPYC, Intel Xeon).", "r²SCAN single point in our DFT code (165 atoms): 656 s on 16 vCPUs (AMD EPYC).", "r²SCAN single point in our DFT code (164 atoms): 113 s on 60 vCPUs (AMD EPYC).", "r²SCAN single point in our DFT code (86 atoms): 110 s on 16 vCPUs (AMD EPYC)."]}